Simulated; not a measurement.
{"series": "infrared bands: on hydroxylated α-Al₂O₃(0001), with 15.3 bridging OH per nm²: HfL₄ binds at O–H and loses L as HL", "what_changes": "the ligand L", "about": "These values are gathered from the members' own records, and the series may have further members that aren't given here. A pair of members is compared in the methods that have both. The methods disagree on it if two put it in opposite orders, each by more than any stated margin, and it's otherwise too close to tell if one is within that margin. Signs are counted likewise. A percentage is null where the mean size is within the margin. Agreement between methods doesn't show that they're right.", "quantities": [{"quantity": "the harmonic wavenumber of the mean O–H stretch of weakly hydrogen-bonded OH on two A, after the step, in cm⁻¹", "methods_and_checks": ["Plane-wave PAW DFT on slabs in VASP 6.6.1, with each method's force constants at its own minimum, for the atoms around the named group alone. In the quantity's name, M stands for an added group's central atom, A for one of the face's own atoms other than C, N, O or a chalcogen, and Hal for a halogen. A mean is over r²SCAN+rVV10's modes of that motion, by our code's assignment, whatever their phase or intensity, so neither it nor a highest mode need be where a member's band peaks. The other methods' modes are matched to those. Anharmonicity, which these values lack, lowers a stretch of H by about 4%, or more if it's hydrogen-bonded. Against 27 measured bands of groups on oxides and nitrides, mostly as powders or films, r²SCAN+rVV10's wavenumbers (with anharmonicity for stretches of H, and otherwise harmonic) are a median 1.5% off, or 27 cm⁻¹, with 11 too high. 25 are within 6%, and the worst is 9% off. Of 24 differences of 20 cm⁻¹ or more between like bands, 19 have the right sign, and their median error is 60%. 2 more measured bands couldn't be matched with a calculated one. 1 hadn't finished, and couldn't turn the verdict. That missed our marks, which were a median of 2.5%, nine in ten within 6%, four signs in five, and differences to 50%."], "members": [{"member": "Br", "note": "Here it's the mean O–H stretch of weakly hydrogen-bonded OH on two Al.", "r²SCAN+rVV10": 3696.0, "rev-vdW-DF2": 3541.0, "PBEsol": 3504.0}, {"member": "Cl", "note": "Here it's the mean O–H stretch of weakly hydrogen-bonded OH on two Al.", "r²SCAN+rVV10": 3733.0, "rev-vdW-DF2": 3582.0, "PBEsol": 3556.0}, {"member": "I", "note": "Here it's the mean O–H stretch of weakly hydrogen-bonded OH on two Al.", "r²SCAN+rVV10": 3748.0, "rev-vdW-DF2": 3602.0, "PBEsol": 3596.0}], "agreement": {"margin": 10.0, "all methods": {"on_each_member's_sign": {"agree": 3, "disagree": 0}, "on_each_pair's_order": {"agree": 3, "disagree": 0}}, "rev-vdW-DF2 against r²SCAN+rVV10": {"on_each_member's_sign": {"agree": 3, "disagree": 0}, "on_each_pair's_order": {"agree": 3, "disagree": 0}, "mean_difference": -151.0, "mean_absolute_difference_as_percent_of_the_mean_size": 4.0, "mean_absolute_difference_in_changes_between_members_as_percent_of_their_mean_size": 17.3}, "PBEsol against r²SCAN+rVV10": {"on_each_member's_sign": {"agree": 3, "disagree": 0}, "on_each_pair's_order": {"agree": 3, "disagree": 0}, "mean_difference": -174.0, "mean_absolute_difference_as_percent_of_the_mean_size": 4.7, "mean_absolute_difference_in_changes_between_members_as_percent_of_their_mean_size": 76.9}}}, {"quantity": "the harmonic wavenumber of the mean O–H stretch of hydrogen-bonded OH on two A and M, after the step, in cm⁻¹", "methods_and_checks": ["Plane-wave PAW DFT on slabs in VASP 6.6.1, with each method's force constants at its own minimum, for the atoms around the named group alone. In the quantity's name, M stands for an added group's central atom, A for one of the face's own atoms other than C, N, O or a chalcogen, and Hal for a halogen. A mean is over r²SCAN+rVV10's modes of that motion, by our code's assignment, whatever their phase or intensity, so neither it nor a highest mode need be where a member's band peaks. The other methods' modes are matched to those. Anharmonicity, which these values lack, lowers a stretch of H by about 4%, or more if it's hydrogen-bonded. Against 27 measured bands of groups on oxides and nitrides, mostly as powders or films, r²SCAN+rVV10's wavenumbers (with anharmonicity for stretches of H, and otherwise harmonic) are a median 1.5% off, or 27 cm⁻¹, with 11 too high. 25 are within 6%, and the worst is 9% off. Of 24 differences of 20 cm⁻¹ or more between like bands, 19 have the right sign, and their median error is 60%. 2 more measured bands couldn't be matched with a calculated one. 1 hadn't finished, and couldn't turn the verdict. That missed our marks, which were a median of 2.5%, nine in ten within 6%, four signs in five, and differences to 50%."], "members": [{"member": "Br", "note": "Here it's the mean O–H stretch of hydrogen-bonded OH on two Al and Hf.", "r²SCAN+rVV10": 3371.0, "rev-vdW-DF2": 3198.0, "PBEsol": 3159.0}, {"member": "Cl", "note": "Here it's the mean O–H stretch of hydrogen-bonded OH on two Al and Hf.", "r²SCAN+rVV10": 3386.0, "rev-vdW-DF2": 3211.0, "PBEsol": 3172.0}, {"member": "I", "note": "Here it's the mean O–H stretch of hydrogen-bonded OH on two Al and Hf.", "r²SCAN+rVV10": 3372.0, "rev-vdW-DF2": 3199.0, "PBEsol": 3153.0}, {"member": "OMe (monomer)", "note": "Here it's the mean O–H stretch of hydrogen-bonded OH on two Al and Hf.", "r²SCAN+rVV10": 3666.0, "rev-vdW-DF2": 3531.0, "PBEsol": 3515.0}], "agreement": {"margin": 10.0, "all methods": {"on_each_member's_sign": {"agree": 4, "disagree": 0}, "on_each_pair's_order": {"agree": 5, "disagree": 0, "too_close_to_tell": 1}}, "rev-vdW-DF2 against r²SCAN+rVV10": {"on_each_member's_sign": {"agree": 4, "disagree": 0}, "on_each_pair's_order": {"agree": 5, "disagree": 0, "too_close_to_tell": 1}, "mean_difference": -164.0, "mean_absolute_difference_as_percent_of_the_mean_size": 4.8, "mean_absolute_difference_in_changes_between_members_as_percent_of_their_mean_size": 13.3}, "PBEsol against r²SCAN+rVV10": {"on_each_member's_sign": {"agree": 4, "disagree": 0}, "on_each_pair's_order": {"agree": 5, "disagree": 0, "too_close_to_tell": 1}, "mean_difference": -199.0, "mean_absolute_difference_as_percent_of_the_mean_size": 5.8, "mean_absolute_difference_in_changes_between_members_as_percent_of_their_mean_size": 22.9}}}, {"quantity": "the harmonic wavenumber of the highest heavy-atom stretch of OH on two A, after the step, in cm⁻¹", "methods_and_checks": ["Plane-wave PAW DFT on slabs in VASP 6.6.1, with each method's force constants at its own minimum, for the atoms around the named group alone. In the quantity's name, M stands for an added group's central atom, A for one of the face's own atoms other than C, N, O or a chalcogen, and Hal for a halogen. A mean is over r²SCAN+rVV10's modes of that motion, by our code's assignment, whatever their phase or intensity, so neither it nor a highest mode need be where a member's band peaks. The other methods' modes are matched to those. Anharmonicity, which these values lack, lowers a stretch of H by about 4%, or more if it's hydrogen-bonded. Against 27 measured bands of groups on oxides and nitrides, mostly as powders or films, r²SCAN+rVV10's wavenumbers (with anharmonicity for stretches of H, and otherwise harmonic) are a median 1.5% off, or 27 cm⁻¹, with 11 too high. 25 are within 6%, and the worst is 9% off. Of 24 differences of 20 cm⁻¹ or more between like bands, 19 have the right sign, and their median error is 60%. 2 more measured bands couldn't be matched with a calculated one. 1 hadn't finished, and couldn't turn the verdict. That missed our marks, which were a median of 2.5%, nine in ten within 6%, four signs in five, and differences to 50%."], "members": [{"member": "Br", "note": "Here it's the highest heavy-atom stretch of OH on two Al.", "r²SCAN+rVV10": 709.0, "rev-vdW-DF2": 698.0, "PBEsol": 698.0}, {"member": "Cl", "note": "Here it's the highest heavy-atom stretch of OH on two Al.", "r²SCAN+rVV10": 710.0, "rev-vdW-DF2": 696.0, "PBEsol": 695.0}, {"member": "I", "note": "Here it's the highest heavy-atom stretch of OH on two Al.", "r²SCAN+rVV10": 698.0, "rev-vdW-DF2": 677.0, "PBEsol": 671.0}], "agreement": {"margin": 10.0, "all methods": {"on_each_member's_sign": {"agree": 3, "disagree": 0}, "on_each_pair's_order": {"agree": 2, "disagree": 0, "too_close_to_tell": 1}}, "rev-vdW-DF2 against r²SCAN+rVV10": {"on_each_member's_sign": {"agree": 3, "disagree": 0}, "on_each_pair's_order": {"agree": 2, "disagree": 0, "too_close_to_tell": 1}, "mean_difference": -15.3, "mean_absolute_difference_as_percent_of_the_mean_size": 2.2, "mean_absolute_difference_in_changes_between_members_as_percent_of_their_mean_size": null}, "PBEsol against r²SCAN+rVV10": {"on_each_member's_sign": {"agree": 3, "disagree": 0}, "on_each_pair's_order": {"agree": 2, "disagree": 0, "too_close_to_tell": 1}, "mean_difference": -17.7, "mean_absolute_difference_as_percent_of_the_mean_size": 2.5, "mean_absolute_difference_in_changes_between_members_as_percent_of_their_mean_size": null}}}, {"quantity": "the harmonic wavenumber of the highest heavy-atom stretch of O on two A and M, after the step, in cm⁻¹", "methods_and_checks": ["Plane-wave PAW DFT on slabs in VASP 6.6.1, with each method's force constants at its own minimum, for the atoms around the named group alone. In the quantity's name, M stands for an added group's central atom, A for one of the face's own atoms other than C, N, O or a chalcogen, and Hal for a halogen. A mean is over r²SCAN+rVV10's modes of that motion, by our code's assignment, whatever their phase or intensity, so neither it nor a highest mode need be where a member's band peaks. The other methods' modes are matched to those. Anharmonicity, which these values lack, lowers a stretch of H by about 4%, or more if it's hydrogen-bonded. Against 27 measured bands of groups on oxides and nitrides, mostly as powders or films, r²SCAN+rVV10's wavenumbers (with anharmonicity for stretches of H, and otherwise harmonic) are a median 1.5% off, or 27 cm⁻¹, with 11 too high. 25 are within 6%, and the worst is 9% off. Of 24 differences of 20 cm⁻¹ or more between like bands, 19 have the right sign, and their median error is 60%. 2 more measured bands couldn't be matched with a calculated one. 1 hadn't finished, and couldn't turn the verdict. That missed our marks, which were a median of 2.5%, nine in ten within 6%, four signs in five, and differences to 50%."], "members": [{"member": "Br", "note": "Here it's the highest heavy-atom stretch of O on two Al and Hf.", "r²SCAN+rVV10": 762.0, "rev-vdW-DF2": 736.0, "PBEsol": 739.0}, {"member": "Cl", "note": "Here it's the highest heavy-atom stretch of O on two Al and Hf.", "r²SCAN+rVV10": 763.0, "rev-vdW-DF2": 738.0, "PBEsol": 740.0}, {"member": "I", "note": "Here it's the highest heavy-atom stretch of O on two Al and Hf.", "r²SCAN+rVV10": 771.0, "rev-vdW-DF2": 748.0, "PBEsol": 752.0}, {"member": "OMe (monomer)", "note": "Here it's the highest heavy-atom stretch of O on two Al and Hf.", "r²SCAN+rVV10": 769.0, "rev-vdW-DF2": 749.0, "PBEsol": 753.0}], "agreement": {"margin": 10.0, "all methods": {"on_each_member's_sign": {"agree": 4, "disagree": 0}, "on_each_pair's_order": {"agree": 0, "disagree": 0, "too_close_to_tell": 6}}, "rev-vdW-DF2 against r²SCAN+rVV10": {"on_each_member's_sign": {"agree": 4, "disagree": 0}, "on_each_pair's_order": {"agree": 0, "disagree": 0, "too_close_to_tell": 6}, "mean_difference": -23.5, "mean_absolute_difference_as_percent_of_the_mean_size": 3.1, "mean_absolute_difference_in_changes_between_members_as_percent_of_their_mean_size": null}, "PBEsol against r²SCAN+rVV10": {"on_each_member's_sign": {"agree": 4, "disagree": 0}, "on_each_pair's_order": {"agree": 0, "disagree": 0, "too_close_to_tell": 6}, "mean_difference": -20.2, "mean_absolute_difference_as_percent_of_the_mean_size": 2.6, "mean_absolute_difference_in_changes_between_members_as_percent_of_their_mean_size": null}}}]}